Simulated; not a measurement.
{"formula": "Ba2FeGe2O7", "space_group": "P-42_1m", "property": "dielectric response", "method": {"name": "r²SCAN+U (U = 2.5 eV on Fe) finite displacements for the vibrations and the Born charges, by forces and Berry phases, and HSE06 perturbation theory for the electronic permittivity, at 0 K, in its magnetic order", "program": "dft", "known_error": "In our tests of this method on magnetic insulators in which HSE06 gave a value, most of them with a U, the electronic permittivity was typically 5% from the measured one (12 crystals, whose mean errors reached 10%), and the static one typically 7% (15, many measured at room temperature, whose mean errors reached 21%)."}, "notes": ["Perturbation theory here doesn't take r²SCAN with spin, so the electronic permittivity is HSE06's, on the same structure.", "The indices and the reflectance, at normal incidence, hold well below the gap and above the vibrations, and the polarisability is by Clausius and Mossotti's relation. A single permittivity is a mean over directions, and the single index and the reflectance follow from the mean electronic permittivity. The principal indices are listed lowest first, and the birefringence is their spread.", "Tensors have x along a and y in the plane of a and b, and a Born tensor is that of the atom at its site's listed position, with a row for each direction of the field. An element's sites are numbered in the structure's order.", "The listed frequencies are harmonic, at Γ and transverse, with each degenerate set given once. Stability away from Γ wasn't calculated.", "The static permittivity is for a cell that keeps its shape, so it leaves out any part from a piezoelectric strain.", "The remaining notes are on the crystal's structure and ground state.", "In our tests on oxides, the gap in r²SCAN with a U missed measured ones by 0.5 eV on average, and was about as often too wide as too narrow.", "r²SCAN+U can choose the wrong magnetic order, or give one to a crystal that really has none."], "caution": "The crystal's structure or ground state is in some doubt; see the notes after the results.", "structure": {"cell": {"a": 8.516, "c": 5.493}, "sites": [["Ba", "4e", 0.1662, 0.6662, 0.4921], ["Fe", "2a", 0, 0, 0], ["Ge", "4e", 0.3615, 0.8615, 0.0351], ["O", "2c", 0, 0.5, 0.8419], ["O", "4e", 0.3642, 0.8642, 0.7209], ["O", "8f", 0.0793, 0.1879, 0.8187]], "relaxed_in": "r²SCAN+U (U = 2.5 eV on Fe)", "starting_structure": "a calculated one from the Materials Project"}, "values": {"static_permittivity": 9.35, "electronic_permittivity": 3.04, "ionic_permittivity": 6.31, "refractive_index": 1.74, "principal_refractive_indices": [1.742, 1.744, 1.744], "birefringence": 0.002, "reflectance_below_the_gap": 0.073, "electronic_polarisability_Å3_per_formula_unit": 19.2, "static_permittivity_tensor": [[9.85, 0, 0], [0, 9.85, 0], [0, 0, 8.36]], "electronic_permittivity_tensor": [[3.04, 0, 0], [0, 3.04, 0], [0, 0, 3.04]], "born_charges_e": [{"site": "Ba", "mean": 2.66, "tensor": [[2.57, 0.38, -0.11], [0.38, 2.57, -0.11], [-0.04, -0.04, 2.84]]}, {"site": "Fe", "mean": 2.24, "tensor": [[2.6, -0.02, 0], [0.02, 2.6, 0], [0, 0, 1.51]]}, {"site": "Ge", "mean": 3.0, "tensor": [[3.03, 0.07, 0.02], [0.07, 3.03, 0.02], [0, 0, 2.95]]}, {"site": "O1", "mean": -2.1, "tensor": [[-2.29, 0.85, 0], [0.85, -2.29, 0], [0, 0, -1.72]]}, {"site": "O2", "mean": -1.86, "tensor": [[-1.65, -0.13, -0.02], [-0.13, -1.65, -0.02], [0, 0, -2.29]]}, {"site": "O3", "mean": -1.93, "tensor": [[-1.75, -0.27, 0.12], [-0.33, -2.35, -0.04], [0.15, 0.11, -1.69]]}], "infrared_active_frequencies_cm-1": [61, 87, 100, 110, 119, 141, 143, 150, 150, 177, 220, 220, 248, 267, 268, 307, 388, 391, 414, 439, 463, 483, 698, 704, 758, 759, 761, 836], "permittivity_that_each_adds": [0.03, 1.01, 0.57, 0.0, 0.25, 0.3, 0.0, 0.78, 0.42, 0.32, 0.0, 0.27, 0.03, 0.0, 0.08, 1.36, 0.05, 0.07, 0.05, 0.11, 0.0, 0.13, 0.2, 0.12, 0.0, 0.0, 0.12, 0.02], "other_optical_frequencies_cm-1": [51, 83, 89, 103, 103, 115, 120, 137, 197, 197, 213, 236, 297, 299, 344, 359, 411, 435, 493, 709, 763, 777, 779], "highest_polar_longitudinal_frequency_cm-1": 845}, "ground_state": {"method": "r²SCAN+U", "program": "dft", "energy_above_hull_meV_per_atom": 0, "magnetic_order": "antiferromagnetic"}, "notes_on_the_results": {"notes": ["Of the 6.31 that the ions add to the mean permittivity, 1.36 comes from the vibration at 307 cm⁻¹ (kinetic energy 75% O and 24% Ge), 1.01 from that at 87 cm⁻¹ (63% Ba, 18% Ge and 12% O) and 0.78 from that at 150 cm⁻¹ (62% Ba, 19% Ge and 18% O). The polar vibrations' mean frequency, weighted by what each adds and taken over inverse squares, is 142 cm⁻¹.", "The lowest optical vibration's kinetic energy is 91% Ba, and the highest one's 96% O.", "For comparison, the crystal was relaxed again and calculated wholly in PBEsol, with a U of 3.5 eV on Fe. Its volume there is 1.6% smaller. That gives a mean electronic permittivity of 3.46 and a static one of 10.2, with the lowest vibration at 50 cm⁻¹. That relaxation, and any run in PBEsol with phonons or Berry phases, count in this record's times, but not in its values.", "The remaining notes are on the crystal's structure and ground state.", "The lowest calculated mixture of competing phases rests on the fitted energy of Fe, with which that metal's compounds are usually off by 0.1 eV for each of its atoms, and seldom by over 0.3. Alloys and other metal-rich compounds of Fe are left out in r²SCAN+U, and one of them might lower the mixture."]}, "run_times": {"this_property": ["r²SCAN+U finite-difference Γ-point phonons with their ground state (24 atoms, 54 k-points, spin-polarised): 43 min on 16 vCPUs (AMD EPYC).", "r²SCAN+U single point with Berry-phase polarisation, 24 runs (24 atoms, 96 k-points, spin-polarised): 1.8 to 4.9 min each on 16 vCPUs (AMD EPYC), summing to 84 min.", "HSE06 single point (24 atoms, 12 k-points, spin-polarised): 3.4 min on 16 vCPUs (AMD EPYC).", "HSE06 DFPT permittivity and Born charges with their ground state (24 atoms, 12 k-points, spin-polarised): 26 min on 32 vCPUs (AMD EPYC).", "PBEsol+U single point, 4 runs (24 atoms, spin-polarised): from 13 s (16 k-points, light settings) to 24 s (24 k-points) on 4 vCPUs (AMD EPYC), summing to 70 s.", "PBEsol+U single point (24 atoms, 175 k-points, spin-polarised): 29 s on 16 vCPUs (AMD EPYC).", "PBEsol+U search for the lowest filling of the orbitals, 2 runs (24 atoms, 8 k-points, spin-polarised, light settings): 12 to 40 s each on 4 vCPUs (AMD EPYC).", "PBEsol+U relaxation (24 atoms, 24 k-points, spin-polarised, 6 steps): 21 s on 16 vCPUs (AMD EPYC).", "PBEsol+U single point with band energies, 2 runs (24 atoms, 175 k-points, spin-polarised): 29 s (bands at 27 k-points) and 33 s (bands at 10 k-points) on 16 vCPUs (AMD EPYC).", "PBEsol+U DFPT Γ-point phonons, permittivity and Born charges with their ground state (24 atoms, 54 k-points, 96-point k-mesh for the field's response in a reduced basis, spin-polarised): 50 min on 16 vCPUs (AMD EPYC).", "Together these used 63 vCPU-hours."]}}